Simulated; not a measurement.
{"formula": "BaNd2Ti3O10", "space_group": "P2_1/m", "property": "the electronic and static permittivities, Born charges and optical vibrations at Γ", "method": {"name": "the dielectric response, starting from the crystal as relaxed in PBE0", "program": "our DFT code", "run_in": "PBE0", "as_run": ["Our DFT code calculated the response to a field and the vibrations at Γ by perturbation theory in PBE0, for the relaxed crystal. The force constants come from a coarser k-mesh than usual, and are corrected by the change that r²SCAN shows between the two."], "by_quantity": ["birefringence: PBE0, of the electrons alone, at long wavelengths; in size", "refractive index: PBE0, of the electrons alone, at long wavelengths"], "in_general": "Perturbation theory gives the electronic permittivity and, except in most magnets, the Born charges. Where it can't take the ground state's functional, another stands in. Harmonic vibrations give the ions' part. Against measurements, r²SCAN's electronic permittivity was typically 5% off (HSE06's 2%), at worst 31% high or 66% low, and the top frequency 3%. Across 120 crystals, r²SCAN's static permittivity was typically 4% off below 20, and 21% above. Our DFT code gives the electrons' response and force constants. A repeat uses VASP. Our own scripts take slopes where runs give only forces or Berry phases, impose symmetry and sum rules, find the modes, and apply Gonze and Lee's formulas.", "caveats": ["Our PAW files hold the 4f electrons of Nd in the core, as those of a trivalent ion, so its 4f moments and levels are left out unless a method treats that shell by name."]}, "notes": ["Our DFT code calculated the response to a field and the vibrations at Γ by perturbation theory in PBE0, for the relaxed crystal. The force constants come from a coarser k-mesh than usual, and are corrected by the change that r²SCAN shows between the two."], "structure": {"cell": {"a": 7.671, "b": 7.594, "c": 14.484, "beta": 97.62}, "sites": [["Ba", "2e", 0.1351, 0.25, 0.5196], ["Ba", "2e", 0.6329, 0.25, 0.547], ["Nd", "2e", 0.2306, 0.25, 0.8481], ["Nd", "2e", 0.2948, 0.25, 0.1463], ["Nd", "2e", 0.7134, 0.25, 0.8444], ["Nd", "2e", 0.8035, 0.25, 0.1474], ["Ti", "2a", 0, 0, 0], ["Ti", "2b", 0.5, 0, 0], ["Ti", "4f", 0.0703, 0.4994, 0.2909], ["Ti", "4f", 0.4243, 0.5042, 0.7064], ["O", "2e", 0.0759, 0.25, 0.283], ["O", "2e", 0.4179, 0.25, 0.7221], ["O", "2e", 0.5601, 0.25, 0.2513], ["O", "2e", 0.5494, 0.25, 1.0281], ["O", "2e", 0.934, 0.25, 0.9815], ["O", "2e", 0.9484, 0.25, 0.752], ["O", "4f", 0.0511, 0.0425, 0.1306], ["O", "4f", 0.0898, 0.5375, 0.4106], ["O", "4f", 0.1874, 0.5072, 0.7469], ["O", "4f", 0.2465, 0.0549, 0.9877], ["O", "4f", 0.3179, 0.5112, 0.2711], ["O", "4f", 0.3861, -0.0037, 0.5855], ["O", "4f", 0.4921, 0.4608, 0.8702]], "relaxed_in": "PBE0", "starting_structure": "a calculated one from the Materials Project"}, "values": {"electronic_permittivity": 4.46, "static_permittivity": 101.5, "refractive_index": 2.112, "birefringence": 0.056, "lowest_optical_vibration_at_Γ_in_cm⁻¹": 44, "highest_vibration_at_Γ_without_the_longitudinal_shift_in_cm⁻¹": 904, "highest_vibration_at_Γ_with_the_longitudinal_shift_in_cm⁻¹": 907}, "notes_on_the_results": {"notes": ["Electronic permittivity ε∞, with the ions held: 4.56 along b, and from 4.33 to 4.49 in the plane of a and c, with a mean of 4.46. Well below the gap and above the vibrations, the mean gives a refractive index of 2.112, and the birefringence is 0.056.", "Born charges in e, as means over directions, with their range over an element's sites: Ba +2.95 to +2.96, Nd +3.86 to +3.94, Ti +5.23 to +5.84, O −2.90 to −2.38.", "Static permittivity, with the ions free and the cell held: 95.5 along b, and from 34.3 to 175 in the plane of a and c, with a mean of 102. Of the 97.1 that the ions add to the mean, 20.5 comes from the vibration at 44 cm⁻¹ (kinetic energy 40% Nd, 34% Ba, 15% Ti and 11% O), 13.8 from that at 82 cm⁻¹ (31% Nd, 26% O, 25% Ba and 18% Ti) and 13.1 from that at 53 cm⁻¹ (56% Ba, 17% Nd, 16% Ti and 11% O). The polar vibrations' mean frequency, weighted by what each adds and taken over inverse squares, is 65 cm⁻¹.", "Optical vibrations at Γ, without the longitudinal shift, run from 44 to 904 cm⁻¹, and number 189. The lowest one's kinetic energy is 40% Nd, 34% Ba, 15% Ti and 11% O, and the highest one's 74% O and 26% Ti. With the field that a long polar wave brings, the highest frequency in any direction is 907 cm⁻¹."]}, "run_times": {"this_calculation": ["Our DFT code, PBE0 DFPT Γ-point phonons with their ground state (64 atoms, 9 k-points): 9.5 h on 32 vCPUs (Intel Xeon).", "Our DFT code, r²SCAN DFPT Γ-point phonons with their ground state, 2 runs (64 atoms): 71 min (9 k-points) and 4.1 h (24 k-points) on 16 vCPUs (AMD EPYC).", "Our DFT code, PBE0 single point (64 atoms, 9 k-points): 11 min on 16 vCPUs (AMD EPYC).", "Our DFT code, PBE0 DFPT permittivity and Born charges with their ground state (64 atoms, 9 k-points): 25 min on 32 vCPUs (AMD EPYC).", "Together these used 405 vCPU-hours."]}}